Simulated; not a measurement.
{"formula": "CaY2BiO6", "space_group": "R3", "property": "a calculation that gave no result", "of": {"calculation": "a fit to the energies of spin orders", "settings": {"transition": "Néel"}}, "method": {"name": "a fit to the energies of spin orders, for the crystal as relaxed in r²SCAN", "program": "The DFT code for the ground state"}, "notes": ["The remaining notes are on the crystal's structure and ground state.", "r²SCAN can choose the wrong magnetic order, or give one to a crystal that really has none."], "caution": "The crystal's structure or ground state is in some doubt; see the notes after the results.", "structure": {"cell": {"a": 5.832, "c": 15.132}, "sites": [["Ca", "3a", 0, 0, 0], ["Y", "3a", 0, 0, 0.2194], ["Y", "3a", 0, 0, 0.7198], ["Bi", "3a", 0, 0, 0.5071], ["O", "9b", 0.0399, 0.3679, 0.7813], ["O", "9b", 0.0571, 0.6802, 0.2772]], "relaxed_in": "r²SCAN", "starting_structure": "a calculated one from the Alexandria database"}, "ground_state": {"method": "r²SCAN", "program": "dft", "energy_above_hull_meV_per_atom": 79, "magnetic_order": "antiferromagnetic", "kind_of_order_is_decided_in_this_method": false}, "notes_on_the_results": {"notes": ["The calculation in r²SCAN gave no ordering temperature. The couplings were to be fitted to the energies of collinear orders. 13 runs were made, in cells of up to 20 atoms, of which 8 are left out, for moments that changed their sizes or directions. The k-meshes have 64 to 125 points. That leaves too few to fix the couplings, so there are no values. Spins that turn over or change size with their order don't follow a Heisenberg model.", "The remaining notes are on the crystal's structure and ground state.", "The magnetic order is undecided, since the lowest states are too close to rank with confidence.", "The gap depends on the order: in r²SCAN and on the same k-points, another state, with a net moment of 1.0 μB per formula unit, has a gap that is 0.35 eV narrower.", "Where a spin is spread over several atoms, as here, the gap in r²SCAN was typically about half of HSE06's in our tests.", "By the formula's charges, its Bi has a partly filled s shell, so in the real crystal those ions may split into two valences, and have no moments. In our tests the lowest forms of BaBiO₃, SrBiO₃ and BiO₂ had two Bi sites and no moments."]}, "run_times": {"this_calculation": ["r²SCAN single point, 11 runs (spin-polarised): from 7 s (20 atoms, 64 k-points) to 38 s (20 atoms, 75 k-points) on 16 vCPUs, summing to 4.8 min.", "r²SCAN single point, 2 runs (10 atoms, 5×5×5 k-mesh, spin-polarised): 11 to 20 s each on 4 vCPUs.", "Together these used 79 vCPU-minutes."]}}